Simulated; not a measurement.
{"formula": "Ca3Zn8In3", "space_group": "Immm", "property": "optical response and colour of a metal", "method": {"name": "r²SCAN", "program": "dft", "known_error": "In our tests on 21 metals, its reflectance near 633 nm missed the measured one by 4 percentage points in the median, but by 19 to 28 in copper, TiN and AuAl₂, and in an earlier test by 38 in VN."}, "notes": ["The spectrum is that of independent particles, without local fields or spin–orbit coupling. The free electrons' damping isn't calculated, but taken as 0.1 eV. The transitions between bands are smeared by 0.1 eV, and their lifetimes, which would smooth peaks and dips, are left out.", "A reflectance is a flat surface's at normal incidence, and the colour is that of its mirror reflection in daylight. They and ε are means over polarisations. The film is free-standing and has that mean ε, and the sunlight is AM1.5G. The sphere is far smaller than the wavelength, and a value for a range is a mean over photon energy.", "The lowest plasmon is taken as the first energy at which ε₁ rises through zero with an ε₂ under 2, or under 5 if that zero is sharp. The strongest peak of energy loss can lie far higher. Over 8 eV ε₁ often grazes zero, so the plasmon can be many eV wide, and another zero could have counted. Its energy hasn't been tested against measurement."], "structure": {"cell": {"a": 4.379, "b": 9.8, "c": 13.222}, "sites": [["Ca", "2a", 0, 0, 0], ["Ca", "4i", 0, 0, 0.302], ["Zn", "8l", 0, 0.2654, 0.151], ["Zn", "8l", 0, 0.3711, 0.3307], ["In", "2d", 0.5, 0, 0.5], ["In", "4h", 0, 0.2199, 0.5]], "relaxed_in": "r²SCAN", "starting_structure": "a calculated one from the Alexandria database"}, "values": {"unscreened_plasma_energy_of_free_electrons_eV": 4.75, "least_unscreened_plasma_energy_over_polarisations_eV": 4.19, "polarisation_of_plasmon_and_onset": "along a", "lowest_plasmon_eV": 11.48, "interband_onset_eV": null, "reflectance_percent": {"450 nm": 69, "550 nm": 72, "633 nm": 71, "650 nm": 71}, "permittivity_at_633_nm": {"ε1": -16, "ε2": 24}, "interband_ε2": {"0.5 eV": 106, "0.75 eV": 67, "1 eV": 46, "1.25 eV": 39, "1.5 eV": 32, "2 eV": 23, "3 eV": 9.0, "5 eV": 4.7}, "plasmonic_quality_−ε1/ε2_at_633_nm": 0.65, "colour_CIELAB": {"L*": 88, "a*": -2, "b*": 2, "C*": 3}, "sunlight_absorbed_by_an_opaque_piece_percent": 28, "daylight_through_a_10_nm_film_percent": 19, "width_of_hyperbolic_range_eV": 0.0, "absorption_of_a_small_sphere_in_water_um2_per_um3": {"400 to 700 nm": 15, "700 to 1350 nm": 3.4}, "mean_interband_ε2_from_800_to_2500_nm": 54}, "ground_state": {"method": "r²SCAN", "program": "dft", "energy_above_hull_meV_per_atom": 58, "magnetic_order": "none"}, "notes_on_the_results": {"notes": ["The free electrons' plasma energy is 4.75 eV (5.6 along a, 4.3 along b and 4.2 along c). The plasmon is given for light polarised along a, where the crystal conducts best. With the transitions between bands, the lowest plasmon lies at 11.48 eV, where that polarisation's ε₁ rises through zero and ε₂, with the free electrons' part, is 0.47.", "For light polarised along a, the ε₂ of the transitions between bands is already over 1 at 0.3 eV, the lowest energy that is looked at, so no onset is given. A clear window, in which it stays under 1 just above the plasmon, is looked for only where the plasmon lies under 5 eV.", "The absorption of a small sphere of it in water has no strong, clear peak between 0.5 and 5 eV, but rises to 110 μm² per μm³ by 5 eV. The sphere's plasmon needs ε₁ near −3.5 and a small ε₂."]}, "run_times": {"this_property": ["r²SCAN single point with independent-particle optics (14 atoms, 288 k-points, 144-point k-mesh for the optics, 182 bands, k·p interpolation between the k-points): 51 s on 16 vCPUs (AMD EPYC)."]}}